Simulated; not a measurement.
{"formula": "BaCu2SiSe3S", "space_group": "P1", "property": "piezoelectric response", "method": {"name": "r²SCAN+rVV10, from the Berry phases and stresses of strained cells, the Born charges and the vibrations at Γ, at 0 K, with the response to a field in r²SCAN", "program": "dft", "known_error": "In our tests of r²SCAN on three crystals like wurtzite, d₃₃ was 2 to 20% from the measured one, and a soft crystal's coefficients, or those whose electrons' and atoms' parts largely cancel, can be much further off."}, "notes": ["The coefficients are the independent ones of one domain, in Voigt's notation, with x along a and y in the plane of a and b. e is for a held strain, and d for a free crystal. Both change sign in the inverted crystal.", "The remaining notes are on the crystal's structure and ground state.", "r²SCAN+rVV10 puts Cu's and Ag's filled d levels too high, so such a compound's gap is typically 0.6 to 1.1 eV too narrow, and can close."], "caution": "Some of these results are doubtful; see the notes after them.", "values": {"largest_longitudinal_e_C_per_m2": null, "largest_longitudinal_d_pC_per_N": null, "largest_shear_d_pC_per_N": null, "size_of_hydrostatic_d_pC_per_N": null, "largest_longitudinal_g_mV_m_per_N": null, "largest_thickness_coupling_k2_percent": null, "largest_shear_thickness_coupling_k2_percent": null, "largest_clamped_film_e31f_C_per_m2": null, "largest_harvesting_figure_GPa": null, "e_C_per_m2": null, "d_pC_per_N": null}, "structure": {"cell": {"a": 6.351, "b": 6.191, "c": 6.464, "alpha": 78.85, "beta": 61.42, "gamma": 59.36}, "sites": [["Ba", "1a", 0, 0, 0], ["Cu", "1a", 0.4793, 0.2939, 0.5899], ["Cu", "1a", 0.3563, 0.7607, 0.3966], ["Si", "1a", -0.0136, 0.5081, 0.516], ["Se", "1a", 0.3698, 0.4806, 0.1876], ["Se", "1a", 0.5993, 0.852, 0.513], ["Se", "1a", 0.9336, 0.1719, 0.5038], ["S", "1a", 0.0267, 0.5196, 0.8213]], "relaxed_in": "r²SCAN+rVV10", "starting_structure": "a calculated one from the Open Quantum Materials Database"}, "ground_state": {"method": "r²SCAN+rVV10", "program": "dft", "energy_above_hull_meV_per_atom": 51, "magnetic_order": "none"}, "notes_on_the_results": {"notes": ["The numbers that follow are only as calculated, and are too unsure to count as results. A small error in the forces would change the coefficients e by more than a quarter, mostly through the vibration at 20 cm⁻¹. That vibration's kinetic energy is 68% Cu and 19% Se.", "Piezoelectric stress coefficients, with x along a and y in the plane of a and b: e₁₁ = −0.06, e₁₂ = −0.09, e₁₃ = 0.00, e₁₄ = −0.33, e₁₅ = 0.22, e₁₆ = −0.38, e₂₁ = −0.25, e₂₂ = −0.01, e₂₃ = −0.11, e₂₄ = 0.14, e₂₅ = −0.37, e₂₆ = 0.43, e₃₁ = 0.42, e₃₂ = 0.04, e₃₃ = 0.26, e₃₄ = −0.15, e₃₅ = 0.36 and e₃₆ = −0.86 C/m².", "Elastic constants, with the atoms free and no field: C₁₁ = 91.9, C₁₂ = 36.1, C₁₃ = 20.9, C₂₂ = 74.0, C₂₃ = 21.3, C₃₃ = 50.9, C₄₄ = 11.1, C₅₅ = 16.9 and C₆₆ = 20.2 GPa, among others.", "The longitudinal e is largest in size along (x, y, z) = (0.61, −0.54, 0.57), at +1.43 C/m². Of that, 0.00 comes from the electrons with the atoms held, and +1.43 from the atoms' shifts, to which the vibration at 20 cm⁻¹ (68% Cu and 19% Se, by kinetic energy) gives +1.27.", "The coupling k² of a plate's longitudinal thickness vibration is too unsure to count as a result, since a strain or a vibration is so soft that a small error in its stiffness would change it by more than a quarter. A shear thickness vibration's k² is too unsure to count as a result, since a small error in the forces would change it by more than a quarter.", "A clamped film's transverse coefficient e₃₁,f is too unsure to count as a result, since a small error in the forces would change it by more than a quarter.", "The strain coefficients d are too unsure to count one by one, since together they would change by more than a quarter with C₁₁, C₂₂, … C₆₆ each 1 GPa stiffer and the vibrations stiffer by their likely error. Most of that change comes from the vibrations, the lowest of which is at 20 cm⁻¹. So stiffened, the largest longitudinal d would be 34.1 pC/N, a plate's largest voltage coefficient g would be 188 mV m/N and the largest shear coefficient would be 49.1 pC/N. The hydrostatic coefficient is too unsure to count as a result, since a small error in the forces would change it by more than a quarter.", "Those oversensitive figures came out as follows: the longitudinal k² 19.6%, the shear k² 40.5%, e₃₁,f 2.23 C/m², e₃₁,f²/ε 21.1 GPa, the largest longitudinal d 88.9 pC/N, a plate's largest g 259.6 mV m/N, the largest shear coefficient 131.5 pC/N and the hydrostatic coefficient 11.0 pC/N.", "The lowest vibration at Γ, at 20 cm⁻¹, is too near zero to tell whether the crystal would distort.", "The remaining notes are on the crystal's structure and ground state.", "The crystal's relaxation moved far from the starting structure."]}, "run_times": {"this_property": ["r²SCAN+rVV10 finite-difference Γ-point phonons with their ground state (8 atoms, 5×5×5 k-mesh): 4.4 min on 16 vCPUs (Intel Xeon).", "r²SCAN DFPT permittivity and Born charges with their ground state (8 atoms, 5×5×5 k-mesh, further k-points of its own for the field's response): 53 s on 16 vCPUs (AMD EPYC).", "r²SCAN+rVV10 single point with Berry-phase polarisation, 13 runs (8 atoms, 180 k-points): 12 to 24 s each on 16 vCPUs (Intel Xeon), summing to 4.3 min.", "Together these used 2.5 vCPU-hours."]}}